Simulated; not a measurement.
{"formula": "CdZnSe2", "space_group": "R3m", "property": "point defect", "of": {"defect": "Cd on Zn's site"}, "method": {"name": "r²SCAN+rVV10 supercell at one k-point, searched from several starting structures in PBEsol, corrected for its size, and set against HSE06's band edges", "program": "VASP 6.6.1, with our DFT code for the band edges and the permittivity, and pydefect 0.10.1 for the correction"}, "notes": ["Charges from +2 to −2 were calculated, in a supercell of 48 atoms whose images lie 11.0 Å apart. There, at one mean-value k-point, away from Γ, VASP relaxed 17 defect structures with PBEsol, and then, with r²SCAN+rVV10, the best at each charge that the defect held. A relaxation stops, often at its first step in the second functional, once it is predicted to gain under 4 meV more in the first or 8 meV in the second, and that gain is counted. One that runs out of steps may have up to 50 meV left. The size correction (after Kumagai and Oba) uses a static permittivity of 9.6 to 10.0 by axis.", "An electron that might trap itself beside it wasn't sought. Only the nearest neighbours are listed, so longer bonds may be left out.", "The remaining notes are on the crystal's structure and ground state.", "The gap in r²SCAN+rVV10 is typically 20 to 30% too narrow, by our tests."], "caution": "Some of these results are doubtful; see the notes after them.", "structure": {"cell": {"a": 4.135, "c": 20.51}, "sites": [["Cd", "3a", 0, 0, 0], ["Zn", "3a", 0, 0, 0.4974], ["Se", "3a", 0, 0, 0.1282], ["Se", "3a", 0, 0, 0.6161]], "relaxed_in": "r²SCAN+rVV10", "starting_structure": "a calculated one from the Materials Project"}, "values": {"host_band_gap_eV": 1.73, "stable_charges": [0], "transition_levels": [], "formation_energy_with_fermi_level_at_valence_band_top_eV": {"0": -0.1}, "formation_energy_with_fermi_level_in_mid_gap_eV": -0.1, "growth_for_these_energies": {"favours_the_defect": "most", "chemical_potentials_from_elements_at_0_K_eV": {"Cd": 0.0, "Zn": -0.2}, "in_equilibrium_with": ["the phases into which the crystal would decompose, in its place", "solid CdSe from the Materials Project", "solid ZnSe from the Materials Project"]}}, "ground_state": {"method": "r²SCAN+rVV10", "program": "our DFT code", "energy_above_hull_meV_per_atom": 27, "magnetic_order": "none"}, "notes_on_the_results": {"notes": ["Aligned by the mean electrostatic potential, HSE06's valence-band top lies 0.29 eV below r²SCAN+rVV10's, and its conduction-band bottom 0.27 eV above r²SCAN+rVV10's, whose gap is 1.17 eV with the supercell's settings. Unless it is said below, a deep level stays put while those edges move, so its depth changes by that edge's shift.", "The defect is neutral at every Fermi level, with no level in the gap.", "At a charge of 0, it has 4 Se at 2.60 to 2.65 Å, where Zn had 4 Se at 2.43 to 2.50 Å.", "These energies put the crystal 27 meV per atom above its competing phases of other formulas, which is within the functional's error, so it is taken as level with them, which narrows the chemical potentials' range or fixes them.", "With the Fermi level at the valence-band top, the formation energy is 1.58 eV at a charge of +2. By these runs that charge is never stable, and in a larger cell the defect may not keep it.", "When neutral it costs about nothing, so it mixes freely with the host.", "The remaining notes are on the crystal's structure and ground state.", "Another structure of this formula, one built by analogy in space group I-42d, lies 23 meV per atom below the crystal."], "on_the_method": {"known_error": "This sort of defect wasn't checked systematically, but donors' levels deeper than 0.1 eV were 0.4 eV from measured ones on average, and anion vacancies' 0.6 eV; formation energies were 0.5 eV off for Schottky and Frenkel pairs, nearly all in halides, and a like calculation of neutral oxygen vacancies was 0.8 eV off."}}, "run_times": {"this_property": ["Our DFT code, r²SCAN single point, 2 runs (4 atoms): 5 s (108 k-points) and 7 s (392 k-points) on 4 vCPUs (AMD EPYC).", "Our DFT code, r²SCAN single point with band energies, 2 runs (4 atoms, 108 k-points): 4 s (bands at 3 k-points) and 7 s (bands at 68 k-points) on 4 vCPUs (AMD EPYC).", "Our DFT code, HSE06 single point (4 atoms, 196 k-points): 29 s on 16 vCPUs (Intel Xeon).", "Our DFT code, r²SCAN single point with band energies (4 atoms, 196 k-points, bands at 4 k-points): 8 s on 4 vCPUs (Intel Xeon).", "Our DFT code, r²SCAN DFPT Γ-point phonons, permittivity and Born charges with their ground state (4 atoms, 256 k-points, 864-point k-mesh for the density and further k-points of its own for the field's response): 17 s on 16 vCPUs (AMD EPYC).", "pydefect, finite-size charge corrections, 14 runs: 2 to 3 s each on 4 vCPUs (AMD EPYC), summing to 32 s.", "Its runs, timed or not, include those on the perfect crystal, and any on an element, but not those behind its hull of competing phases."]}}